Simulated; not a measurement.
{"formula": "SnO2", "space_group": "P4_2/mnm", "property": "point defect", "of": {"defect": "W on Sn's site"}, "method": {"name": "DD-RSH-CAM supercell at one k-point, with the atoms relaxed from where r²SCAN left them after a search in PBEsol, and corrected for its size, with r²SCAN's changes of energy in a larger supercell of 144 atoms", "program": "VASP 6.6.1, with our DFT code for the band gap and the permittivities, and pydefect 0.10.1 for the correction", "known_error": "Only four levels of V to Ni in semiconductors were checked, which were 0.5 eV from measured ones on average and up to 1.2; those tests had no larger supercell, no relaxation in the hybrid and no 4d or 5d guest. This method failed a later check on impurities of many sorts, though it would have passed without the cases in Ge. It missed 6 of 24 measured levels, and we allowed at most a fifth. With each missed one put at a band edge, it was off by 19% of the gap on average, and a guess of mid-gap by 28%. That leaves out 82 more, which it hadn't settled or hadn't been run for. Of the 17 in hosts other than Ge it missed 3, and was off by 14%, against that guess's 25%."}, "notes": ["Charges from +2 to 0 were calculated, in a supercell of 72 atoms whose images lie 9.5 Å apart. There, at one mean-value k-point, away from Γ, VASP relaxed eleven defect structures with PBEsol, and then, with r²SCAN, the best at each charge that the defect held. A relaxation stops, often at its first step in the second functional, once it is predicted to gain under 4 meV more in the first or 8 meV in the second, and that gain is counted. One that runs out of steps may have up to 50 meV left. The size correction (after Kumagai and Oba) uses a static permittivity of 9.6 to 11.9 by axis.", "Where W has a partly filled d or f shell, its levels are less sure, since its starting structures and spins come from semilocal functionals, and a hybrid too can misplace such a shell.", "Each charge's spin was chosen at a k-point that splits degenerate levels, and in PBEsol unless another came close there, so a higher one may be the true one. Only the nearest neighbours are listed, so longer bonds may be left out.", "In our tests on nine oxides of Zn, Cd or main-group metals, DD-RSH-CAM's gap was always wider than the measured one, by 0.7 eV on average. So this gap may be too wide, and levels may lie nearer one edge or both than is given.", "Spin–orbit coupling is left out, though it is strong in the 5d shell of W, so any level or spin that involves that shell is less sure.", "The remaining notes are on the crystal's structure and ground state.", "The gap of an oxide of Zn, Cd, In or tetravalent Sn in r²SCAN is often half the real one."], "caution": "Some of these results are doubtful; see the notes after them.", "structure": {"cell": {"a": 4.76, "c": 3.201}, "sites": [["Sn", "2a", 0, 0, 0], ["O", "4f", 0.3059, 0.3059, 0]], "relaxed_in": "r²SCAN", "starting_structure": "a measured one from the Crystallography Open Database"}, "values": {"host_band_gap_eV": 4.15, "stable_charges": [2, 1, 0], "further_charges_may_be_stable": true, "transition_levels": [{"charges": "+2/+1", "above_valence_band_eV": 2.48, "below_conduction_band_eV": 1.67}, {"charges": "+1/0", "above_valence_band_eV": null, "below_conduction_band_eV": null}], "capture_of_a_carrier": {"charge_before": 1, "captures": "hole", "zero_phonon_line_eV": 2.48, "relaxation_energy_eV": 0.93, "mean_phonon_energy_meV": 81, "huang_rhys_factor": 11.4, "classical_barrier_to_nonradiative_capture_eV": 0.64, "emission_peak_if_radiative_eV": 1.55, "emission_width_at_300_K_eV": 0.68}}, "ground_state": {"method": "r²SCAN", "program": "our DFT code", "energy_above_hull_meV_per_atom": 0, "magnetic_order": "none"}, "notes_on_the_results": {"notes": ["VASP then relaxed the perfect cell and four of the defect's structures in DD-RSH-CAM, on the same lattice. The perfect cell's atoms moved by up to 0.01 Å, which gained 0.01 eV, and the defect's structures were given the same moves beforehand. The valence-band top is the perfect cell's highest level, moved by r²SCAN's step from its k-point to the true top. The gap of 4.15 eV is DD-RSH-CAM's by our DFT code on r²SCAN's structure, plus the 0.01 eV by which relaxing widened it at the cell's k-point. These values leave out spin–orbit coupling, which hardly changes the ground state's gap. DD-RSH-CAM's share of exact exchange falls from 100% at short range to 24% at long range, which is the inverse of the crystal's electronic permittivity, and is half way between at 0.3 Å.", "With r²SCAN, VASP also relaxed the states that are stable or nearly so in a larger supercell, of 144 atoms whose images lie 13.5 Å apart, and corrected them likewise. That changed their energies by +0.12 eV at +2 and −0.01 eV at +1. DD-RSH-CAM wasn't run in that cell, and its energies at those charges are given the same changes. A still larger cell might move a level by up to as much again, either way.", "As the Fermi level rises through the gap, the defect's charge goes from +2 to +1, then 0. (+2/+1) lies 2.48 eV above the valence-band top and 1.67 eV below the conduction-band bottom. (+1/0) isn't settled: at a charge of 0, a further electron may well be held like the one before it, but this method can't show by how much. It isn't known whether the defect can turn negative.", "Counting from the valence-band top, the study from r²SCAN's energies, in HSE06's gap of 2.8 eV, has (+2/+1) at 1.52 eV; (+1/0) not settled. That puts (+2/+1) 1.32 eV below HSE06's conduction-band bottom. That study's energy at a charge of +1 isn't plain r²SCAN's, whose self-interaction tends to spread a carrier. The trapped electron's energy is taken from its orbital, as calculated in the same structure without that carrier. Not all of that study's levels are settled.", "At a charge of +2, it has 6 O at 1.91 to 1.94 Å, where Sn had 6 O at 2.06 Å. At a charge of +1, with one unpaired electron and 82% of the atoms' spin on one W, it has 6 O at 1.95 to 1.99 Å, where Sn had 6 O at 2.06 Å.", "The defect's own relaxation in DD-RSH-CAM gained 0.02 eV at +2, 0.02 eV at +1 and 0.24 eV at 0. With self-interaction taken out, the study in r²SCAN traps an electron 1.32 eV from the conduction-band bottom, at a charge of +1. Methods can differ by half an eV or more on such a carrier, even on one structure.", "At a charge of +1 the defect can capture a hole from the valence-band top, which frees 2.48 eV. The atoms then move, by 1.4 amu^½ Å in mass-weighted distance, and give 0.93 eV to phonons, so the emission peaks at 1.55 eV. Of that relaxation, 0.39 eV is the correction for the cell's size, mostly for the ions' polarisation beyond it. The motion and its forces are only those within the cell. By the forces that set off that motion, the phonons' mean energy is 81 meV, and so the Huang–Rhys factor is 11. That makes the band 0.65 eV wide at half its height in the cold, and 0.68 eV at 300 K. The two states' parabolas cross 0.64 eV up, which is the classical barrier to capture without light. Any error in DD-RSH-CAM's gap passes into these energies. Stiff modes rule the phonons' mean energy, so the Huang–Rhys factor is a lower bound. This isn't the light of a transition within W's own d or f shells, which wasn't calculated. This hybrid's light wasn't checked against measurement.", "These further numbers aren't settled. By DD-RSH-CAM's own states, at +2, +1 and 0, (+1/0) lies 0.53 eV inside the conduction band.", "The functionals r²SCAN, HSE06 and DD-RSH-CAM agree that this defect can turn positive (a donor level), but not on its charges: in r²SCAN it is stable at a charge of +2 and +1; in HSE06 and DD-RSH-CAM at +2, +1 and 0. A level counts here however deep it is, and needn't dope the crystal. In r²SCAN a state at a disputed charge isn't counted, so that difference may not be real. Further charges may be stable in each. The one level that can be compared is (+2/+1): HSE06 and DD-RSH-CAM put it 63% and 60% of the way up their gaps, and differ by 3% of the gap. Levels that aren't settled in r²SCAN, HSE06 or DD-RSH-CAM are left out of this comparison, and the functionals may differ more on those. These results aren't independent: each hybrid starts from r²SCAN's structures and spins and tries no other charge, and r²SCAN takes HSE06's band edges.", "Across a series of dopants on Sn's site in this crystal, r²SCAN, HSE06 and DD-RSH-CAM only partly agree on the trend of the levels that all three give as values. Among 12 dopants, 15 pairs of those levels have the same charges and lie at least 5% of the gap apart in some functional, and all three put 10 of these pairs in the same order. That leaves out any level that one of them doesn't settle, on which they may agree less. On whether a dopant can turn positive, negative, both or neither anywhere in the gap, they agree for 8 of the 12 whose stable charges all three give."]}, "run_times": {"this_property": ["Our DFT code, r²SCAN DFPT permittivity and Born charges with their ground state (6 atoms, 192 k-points, further k-points of its own for the field's response): 23 s on 4 vCPUs (Intel Xeon 6975P-C).", "Our DFT code, RPA@r²SCAN dielectric matrix at one q-point with its ground state (6 atoms, 8 k-points, 651 empty bands, 150 eV screening cutoff): 4 s on 4 vCPUs (AMD EPYC).", "Our DFT code, DD-RSH-CAM single point (6 atoms, 175 k-points): 8 s on 16 vCPUs (AMD EPYC).", "Our DFT code, r²SCAN single point (6 atoms, 175 k-points): 2 s on 4 vCPUs (AMD EPYC).", "Our DFT code, HSE06 single point (6 atoms, 175 k-points): 9 s on 16 vCPUs (AMD EPYC).", "Our DFT code, r²SCAN single point with band energies (6 atoms, 250 k-points, bands at 4 k-points): 5 s on 4 vCPUs (AMD EPYC).", "Our DFT code, r²SCAN DFPT Γ-point phonons, permittivity and Born charges with their ground state (6 atoms, 192 k-points, further k-points of its own for the field's response): 4 s on one H100 GPU.", "pydefect, finite-size charge corrections, 20 runs: 2 to 5 s each on 4 vCPUs (AMD EPYC), summing to 62 s.", "Its runs, timed or not, include those on the perfect crystal, and the semilocal search for the defect's structures."]}}